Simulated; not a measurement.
{"formula": "ZnAlSbTe", "space_group": "R3m", "property": "point defect", "of": {"defect": "Al on Zn's site"}, "method": {"name": "HSE06 supercell at one k-point, with the atoms held where r²SCAN+rVV10 left them after a search in PBEsol, and corrected for its size", "program": "VASP 6.6.1, with our DFT code for the band gap and the permittivities, and pydefect 0.10.1 for the correction", "known_error": "This sort of defect wasn't checked systematically, but donors' levels deeper than 0.1 eV were 0.3 eV from measured ones on average, and anion vacancies' 0.5 eV."}, "notes": ["Charges from +1 to −1 were calculated, in a supercell of 48 atoms whose images lie 11.5 Å apart. There, at one mean-value k-point, away from Γ, VASP relaxed twelve defect structures with PBEsol, and then, with r²SCAN+rVV10, the best at each charge that the defect held. A relaxation stops, often at its first step in the second functional, once it is predicted to gain under 4 meV more in the first or 8 meV in the second, and that gain is counted. One that runs out of steps may have up to 50 meV left. The size correction (after Kumagai and Oba) uses a static permittivity of 11.0 to 11.2 by axis.", "The remaining notes are on the crystal's structure and ground state.", "The gap in r²SCAN+rVV10 is typically 20 to 30% too narrow, by our tests.", "With spin–orbit coupling a gap in r²SCAN+rVV10 is usually too narrow, so it needn't be nearer the real one than the gap without."], "caution": "Some of these results are doubtful; see the notes after them.", "structure": {"cell": {"a": 4.33, "c": 21.197}, "sites": [["Zn", "3a", 0, 0, 0], ["Al", "3a", 0, 0, 0.4969], ["Sb", "3a", 0, 0, 0.1229], ["Te", "3a", 0, 0, 0.6225]], "relaxed_in": "r²SCAN+rVV10", "starting_structure": "a calculated one from the Alexandria database"}, "values": {"host_band_gap_eV": 2.05, "stable_charges": [1, -1], "transition_levels": [{"charges": "+1/-1", "above_valence_band_eV": 1.85, "below_conduction_band_eV": 0.2}]}, "ground_state": {"method": "r²SCAN+rVV10", "program": "our DFT code", "energy_above_hull_meV_per_atom": 9, "magnetic_order": "none"}, "notes_on_the_results": {"notes": ["VASP then ran HSE06 on three of the defect's structures and on the perfect cell, with the atoms held. Those are the states that were stable in r²SCAN or might become so, and the hybrid hasn't tested any other charge. The valence-band top is the perfect cell's highest level, moved by r²SCAN's step from its k-point to the true top, and the gap of 2.1 eV is HSE06's by our DFT code. These values leave out spin–orbit coupling, which narrows the ground state's gap by 0.22 eV.", "As the Fermi level rises through the gap, the defect's charge goes from +1 to −1. (+1/−1) lies 1.85 eV above the valence-band top and 0.20 eV below the conduction-band bottom. It takes more than one electron at once (negative U), and there the charge 0 lies 0.19 eV higher by a hydrogen-like estimate.", "Counting from the valence-band top, the study from r²SCAN+rVV10's energies, in the same gap, has (+1/−1) at 1.77 eV.", "At a charge of +1, it has 1 Sb at 2.66 Å and 3 Te at 2.68 Å, where Zn had 1 Sb at 2.60 Å and 3 Te at 2.67 Å. At a charge of −1, it has 1 Sb at 2.77 Å, 2 Te at 2.82 Å, 2 Zn at 2.90 to 3.00 Å and 1 Al at 2.94 Å, where Zn had 1 Sb at 2.60 Å and 3 Te at 2.67 Å (of which 1 Te is now 4.42 Å away), and lies 2.0 Å off the site.", "At a charge of −1 it has moved so far that it is really an interstitial beside a vacancy. Only the nearest neighbours are listed, so longer bonds may be left out."]}, "run_times": {"this_property": ["Our DFT code, r²SCAN single point, 2 runs (4 atoms): 4 s (108 k-points) and 7 s (392 k-points) on 4 vCPUs (Intel Xeon 6975P-C).", "Our DFT code, r²SCAN single point with band energies, 3 runs (4 atoms): from 6 s (196 k-points, bands at 4 k-points) to 7 s (108 k-points, bands at 9 k-points) on 4 vCPUs, summing to 20 s.", "Our DFT code, HSE06 single point (4 atoms, 108 k-points): 27 s on 16 vCPUs (AMD EPYC).", "Our DFT code, r²SCAN DFPT Γ-point phonons, permittivity and Born charges with their ground state (4 atoms, 196 k-points, further k-points of its own for the field's response): 30 s on 16 vCPUs (AMD EPYC).", "pydefect, finite-size charge corrections, 13 runs: 1 to 3 s each on 4 vCPUs (AMD EPYC), summing to 26 s.", "Its runs, timed or not, include those on the perfect crystal, and the semilocal search for the defect's structures."]}}